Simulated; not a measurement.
{"formula": "SnMoO4", "space_group": "I4_1md", "property": "vacancy", "of": {"defect": "O vacancy", "site": ["O", "8b", 0, 0.1931, 0.2509], "charge": 0}, "method": {"name": "r²SCAN supercell, relaxed in a fixed cell", "program": "dft", "known_error": "In 25 pure metals the vacancy's energy was 0.3 eV from the measured one on average and up to 1.1 eV off, and O's in twelve oxides 0.8 eV and up to 1.9; no alloy or metallic compound was checked, and of magnetic compounds only two oxides, whose O vacancies were 0.3 and 0.9 eV too high."}, "notes": ["It is in a ferromagnetic supercell of 72 atoms that repeats every 9.4 Å.", "In the compound the chemical potential of O is at most its element's, and wherever it is lower, the vacancy costs less by as much.", "An element's sites are numbered in the order in which the structure lists them.", "The values leave out spin–orbit coupling.", "The remaining notes are on the crystal's structure and ground state.", "Without a U, r²SCAN can turn an insulating oxide or halide with moments into a metal.", "r²SCAN can give a metal moments that are too large, or that the real one lacks, and can choose the wrong order."], "structure": {"cell": {"a": 6.639, "c": 6.411}, "sites": [["Sn", "4a", 0, 0, 0], ["Mo", "4a", 0, 0, 0.5002], ["O", "8b", 0, 0.1931, 0.2509], ["O", "8b", 0, 0.1977, 0.7454]], "relaxed_in": "r²SCAN", "starting_structure": "a calculated one, made by putting other elements into a structure from the Materials Project or the Crystallography Open Database and relaxing it with the learned potential PET-OMat"}, "values": {"formation_energy_with_its_atom_put_in_its_element_eV": 4.48, "the_same_with_no_atom_moved_eV": 4.83, "element_as": "O₂ molecules", "change_of_net_moment_muB": 0.0}, "ground_state": {"method": "r²SCAN", "program": "dft", "energy_above_hull_meV_per_atom": 72, "magnetic_order": "ferromagnetic"}, "notes_on_the_results": {"notes": ["Of the sites that DFT relaxed, the cheapest is O1.", "Relaxing moves the nearest atoms: 2 Sn by 0.20 Å inwards; 1 Mo by 0.02 Å outwards.", "A learned potential (PET-OMat) gave DFT its first guesses, and found no other low minimum by pushing the atoms around this vacancy. Also relaxed: O2, 0.41 eV higher (its largest move is Sn's 0.37 Å). That comparison is only on the relaxation's coarser k-points."]}, "run_times": {"this_property": ["The learned potential PET-OMat, relaxations of a supercell with a vacancy (71 atoms, 2 defect positions): 64 s on 16 vCPUs (AMD EPYC).", "r²SCAN relaxation in a fixed cell, 4 runs (24 k-points, spin-polarised): from 2.9 min (72 atoms, 5 steps) to 7.8 min (71 atoms, 11 steps) on 16 vCPUs (Intel Xeon), summing to 19 min.", "r²SCAN single point, 4 runs (spin-polarised): from 68 s (12 atoms, 1,080 k-points) to 14 min (71 atoms, 180 k-points) on 16 vCPUs (Intel Xeon), summing to 19 min.", "r²SCAN single point (12 atoms, 144 k-points, spin-polarised): 21 s on 4 vCPUs (AMD EPYC).", "Together these used 11 vCPU-hours.", "Its runs, timed or not, include those on the perfect crystal, but not any shared ones behind its element's energy."]}}